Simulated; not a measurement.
{"formula": "ScWMn4", "space_group": "F-43m", "property": "magnetic moments under pressure", "method": {"name": "r²SCAN, from cells of slightly less and more volume with the shape and atoms relaxed, at 0 K", "program": "dft", "known_error": "In our tests of r²SCAN on three strongly magnetic metals, the net moment's fall with pressure was within 12% of the measured one in two of them, but three times too small in YFe₂, and in 29 crystals whose d ln m/d ln V was 1 or more, another meta-GGA found no magnetic order in half, and typically differed by a factor of two in the rest."}, "notes": ["r²SCAN can give V, Cr or Mn moments that are too large, or that the real metal lacks, and may then make it far too soft. In one test, on ten metals in which a third or more of the atoms were of those elements and had at least 1 μB, three bulk moduli were 24 to 43% below the measured ones, and the rest within 18%.", "The values leave out spin–orbit coupling.", "The remaining notes are on the crystal's structure and ground state.", "r²SCAN can give a metal moments that are too large, or that the real one lacks, and can choose the wrong order.", "r²SCAN's large moments on Mn made several metals' volumes over 5% too large in our tests."], "caution": "The crystal's structure or ground state is in some doubt; see the notes after the results.", "structure": {"cell": {"a": 7.075}, "sites": [["Sc", "4a", 0, 0, 0], ["W", "4c", 0.25, 0.25, 0.25], ["Mn", "16e", 0.6247, 0.6247, 0.6247]], "relaxed_in": "r²SCAN", "starting_structure": "a calculated one from the Alexandria database"}, "values": {"log_moment_slope_with_log_volume": 1.56, "hydrostatic_bulk_modulus_GPa": 92.6}, "ground_state": {"method": "r²SCAN", "program": "dft", "energy_above_hull_meV_per_atom": 162, "magnetic_order": "antiferromagnetic"}, "notes_on_the_results": {"notes": ["With 2% less and more volume (steps of 0.02 in ln V), and the shape and atoms relaxed, in the same magnetic order, the pressure changes by +1.90 and −1.81 GPa, which is a bulk modulus of 92.6 GPa.", "The integral of the spin density's size, which is 2.31 μB per atom, changes by −3.25% when squeezed and by +3.00% when stretched, so d ln m/d ln V is 1.56.", "The remaining notes are on the crystal's structure and ground state.", "In its magnetic order, a distortion strains the crystal by up to 1.6% and shifts atoms by up to 0.04 Å, which is averaged out in the structure that is given."]}, "run_times": {"this_property": ["r²SCAN relaxation in a fixed cell, 6 runs (12 atoms, 500 k-points, spin-polarised): from 36 s (1 step) to 2.1 min (3 steps) on 16 vCPUs, summing to 6.9 min."]}}